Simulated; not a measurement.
{"formula": "Ca2Pd3Ga9", "space_group": "C2/c", "property": "electric field gradients and quadrupole couplings", "method": {"name": "r²SCAN", "program": "our DFT code", "known_error": "In our tests on 74 crystals, 83 quadrupole couplings of various elements lay typically 10% from the measured ones, and within 25% four times in five, though small ones can be far off."}, "notes": ["The gradients are for atoms at rest. Vzz is the tensor's principal value of largest size. A coupling is the size of eQVzz/h, for the isotope's tabulated quadrupole moment Q (Stone, IAEA, INDC(NDS)-0833, 2021). A site's number counts its element's sites in the structure's order."], "caution": "Some of these results are doubtful; see the notes after them.", "structure": {"cell": {"a": 13.207, "b": 7.611, "c": 10.528, "beta": 114.86}, "sites": [["Ca", "8f", 0.1671, 0.0834, 0.2504], ["Pd", "4c", 0.25, 0.25, 0], ["Pd", "8f", 0.0842, 0.2466, 0.5001], ["Ga", "4e", 0, 0.3784, 0.25], ["Ga", "8f", 0.0577, 0.0841, 0.9222], ["Ga", "8f", 0.1022, 0.3154, 0.7489], ["Ga", "8f", 0.1068, 0.4164, 0.0702], ["Ga", "8f", 0.2234, 0.4171, 0.4214]], "relaxed_in": "r²SCAN", "starting_structure": "a calculated one from the Alexandria database"}, "values": {"sites": {"Ca": {"Vzz_1e21_V_per_m2": 0.41, "asymmetry": 0.19, "isotope": "43Ca", "quadrupole_coupling_size_MHz": 0.403, "highest_NQR_line_MHz": 0.086}, "Pd1": {"Vzz_1e21_V_per_m2": 1.69, "asymmetry": 0.31, "isotope": "105Pd", "quadrupole_coupling_size_MHz": 27.0, "highest_NQR_line_MHz": 7.95}, "Pd2": {"Vzz_1e21_V_per_m2": 1.13, "asymmetry": 0.75, "isotope": "105Pd", "quadrupole_coupling_size_MHz": 18.0, "highest_NQR_line_MHz": 4.96}, "Ga1": {"Vzz_1e21_V_per_m2": 3.81, "asymmetry": 0.39, "Vzz_axis": "at 86° to its shortest bond (to Pd)", "isotope": "69Ga", "quadrupole_coupling_size_MHz": 15.8, "highest_NQR_line_MHz": 8.07}, "Ga2": {"Vzz_1e21_V_per_m2": 5.34, "asymmetry": 0.06, "Vzz_axis": "at 68° to its shortest bond (to Pd)", "isotope": "69Ga", "quadrupole_coupling_size_MHz": 22.1, "highest_NQR_line_MHz": 11.0}, "Ga3": {"Vzz_1e21_V_per_m2": 3.97, "asymmetry": 0.52, "Vzz_axis": "at 89° to its shortest bond (to Pd)", "isotope": "69Ga", "quadrupole_coupling_size_MHz": 16.4, "highest_NQR_line_MHz": 8.58}, "Ga4": {"Vzz_1e21_V_per_m2": 7.94, "asymmetry": 0.03, "Vzz_axis": "at 72° to its shortest bond (to Pd)", "isotope": "69Ga", "quadrupole_coupling_size_MHz": 32.8, "highest_NQR_line_MHz": 16.4}, "Ga5": {"Vzz_1e21_V_per_m2": 4.67, "asymmetry": 0.07, "Vzz_axis": "at 67° to its shortest bond (to Pd)", "isotope": "69Ga", "quadrupole_coupling_size_MHz": 19.3, "highest_NQR_line_MHz": 9.67}}}, "ground_state": {"method": "r²SCAN", "program": "our DFT code", "energy_above_hull_meV_per_atom": 0, "magnetic_order": "none"}, "notes_on_the_results": {"notes": ["By Löwdin's projections, Ga2's p orbital along the axis of Vzz holds 0.65 electrons, and the two across it 0.76 each on average; Ga4's p orbital along the axis of Vzz holds 0.56 electrons, and the two across it 0.76 each on average; Ga5's p orbital along the axis of Vzz holds 0.66 electrons, and the two across it 0.76 each on average. These counts move charge from anions to cations, so they compare only between sites with like neighbours, and to about 0.03 electron. In our tests such counts followed large changes of a gradient, but not always those of about 10%.", "The gradient at Pd1 and Pd2 is what is left of large parts that cancel. In our repeats of gradients over 0.3 × 10²¹ V/m² that passed our other checks, our DFT code's and VASP's sizes differed by over a quarter at 3 of 36 sites of Pd and 12 of 55 of Pt.", "At Ca, Pd1 and Pd2, a coarser mesh of k-points may change the gradient by up to a quarter, or by 0.04 × 10²¹ V/m² where it is small."]}, "run_times": {"this_property": ["Our DFT code, r²SCAN single point with electric field gradients, 2 runs (28 atoms): 27 s (240 k-points) and 60 s (128 k-points) on 16 vCPUs.", "Our DFT code, r²SCAN single point (28 atoms, 200 k-points): 1.7 min on 16 vCPUs (Intel Xeon).", "Together these used 51 vCPU-minutes."]}}